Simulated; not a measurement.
{"property": "core-level binding energies and their shifts (XPS)", "surface": "hydroxylated anatase TiO₂(001), with 4.7 terminal OH per nm²", "species": "iPrOH (isopropanol), adsorbed whole. Its O is bonded to 1 Ti of the surface.", "structure_from": "r²SCAN+rVV10 in our DFT code relaxed it, after a search with a learned potential. It's the lowest structure found in which the adsorbate stays whole, and its reactions, which may lead lower, weren't searched for. In that functional it lies at -0.94 eV from the clean slab and the free adsorbate.", "series": ["Core levels after adsorption of water and the alcohols, ROH, on hydroxylated anatase TiO₂(001), with 4.7 terminal OH per nm², changing the group R", "Core levels after adsorption of iPrOH on hydroxylated crystalline oxides, changing the oxide"], "slab": "The slab was cut from the bulk crystal, with 4 trilayers, of which the lowest 2 are held. Split water has opened every third row of its Ti–O–Ti bridges, at places that were sought with the learned potential PET-MAD and ranked in r²SCAN+rVV10. Its back has the same ending, which is held too. Here its cell has 20 H, 79 O, 36 Ti and 3 C in all, on 1.28 nm², which makes 0.78 of the added species per nm². The spacing of the opened rows is this cell's, and the slab leaves out the real clean face's reconstruction. One OH in six gives no hydrogen bond.", "definition": "A binding energy is the energy that takes one electron out of that atom's core shell, with the other electrons relaxed and the nuclei held, as in the main line of an X-ray photoelectron spectrum (XPS). It counts from the clean face's vacuum level, with the substrate's own lines held where they are on the clean face, as spectra are aligned in practice. A measured spectrum counts from the sample's Fermi level, and so lies several eV lower, so it's the distances between the lines here, the substrate's included, that compare with one. A shift is this line less the other, so that a positive one is a higher binding energy. Its initial-state part is the change in the depth of the shell's Kohn–Sham level without a hole, and its final-state part is the rest, which is negative where the hole is better screened. Satellites, multiplets and vibrations are left out.", "method": "Plane-wave PAW DFT in VASP 6.6.1, in r²SCAN, HSE06 and PBEsol, all on that one structure, with a cutoff of 450 eV, real-space projectors, Gaussian smearing of 0.05 eV, a shifted 2×2 mesh, and the Coulomb kernel cut off across the vacuum. The PAW files are H, O, Ti_sv and C. Each energy is the difference of two self-consistent total energies, with and without the hole (ΔSCF). The hole is spherical and has no spin, and the rest of the core is frozen. The runs have no spin. The electron leaves the slab. Our own classical correction turns the thin slab, with a hole in every cell, into a thick solid with one hole. It treats the hole as a charge in a layered dielectric (after Komsa and Pasquarello, Phys. Rev. Lett. 110, 095505, 2013), whose permittivity is the slab's own answer to a field in r²SCAN. With a hole the bands' fillings are held, with few or no empty bands, so VASP's warnings of too few bands and of their order are expected. The energy is minimised until a step gains under 3 meV, or for at most 16 steps (twice, if those still gain over 30), in PBEsol from the ground state's orbitals, and then in each other functional from the last one's. That aims at the state which grows out of the ground state, though where the hole pulls an empty level down, electrons can drift into it. HSE06 took one point of that mesh, plus r²SCAN's change from there to the whole mesh. Charges are Bader's, from critic2, and count the hole's own. They're only a rough guide to a shift, since a hole makes its atom's basin swell, and the border between two atoms of one element moves easily. So a species' gain of Bader electrons overstates what the hole draws from the slab, most of all where its atom is bonded to the surface. A bond here is a distance within about 0.4 Å of the sum of two covalent radii.", "scale": "The calculation gives only differences, so each functional is made to match one measured line of each element, which no shift depends on: O 1s at 539.9 eV in H2O gas (as given by Ozaki et al., 2016); C 1s at 290.84 eV in CH4 gas (as given by Wang and Chong, 2025); Ti 2p3/2 at 453.8 eV from the Fermi level in titanium (as given by the X-Ray Data Booklet), with HSE06 made to match r²SCAN on TiCl4 gas instead. ", "known_errors": "Our lab check was on OH, water and small molecules on oxides, half of them on TiO₂. r²SCAN missed 14 measured shifts between two lines of one element in one sample by 0.30 eV on average, or 11% of their mean size (HSE06 by 0.31 eV and PBEsol by 0.29 eV), and by 1.1 at most, and had the right sign in 14 of the 14 of 0.2 eV or more. It missed 4 distances between lines of unlike elements by 0.34 eV on average, or 0.16% (HSE06 by 0.26 eV and PBEsol by 0.53 eV), and by 0.5 at most. That met our own marks. A transition metal's own line in a compound is less sure: r²SCAN missed 6 measured shifts of Ti, Cr, Fe and Co between gases by 0.45 eV on average, or 18% (HSE06 by 0.30 eV). The scale of Ti is set in a metallic crystal, and carries over to other materials less well. On such scales r²SCAN's binding energies of gases were off from measurements by -0.1 to +0.1 eV for Sn, -1.2 to -0.3 eV for Ti, -1.1 to -0.3 eV for Cr, +0.3 to +0.4 eV for Fe and +0.2 to +0.9 eV for Co (at most 0.3%), and no other element was tested. A distance between such a line and another element's has that error too, and shifts between like compounds should be surer. On the molecules by which we chose the PAW files, r²SCAN's shifts differed on average from those of all-electron PySCF, whose whole core relaxes, by 0.03 eV for O (2%; 8 molecules; 0.05 eV in the final-state part alone), 0.05 eV for C (1%; 10 molecules; 0.03 eV in the final-state part alone) and 0.09 eV for Ti (3%; 3 molecules; 0.10 eV in the final-state part alone). In tests on a few insulators and semiconductors, a line moved by 0.03 eV on average and 0.16 at most with the holes twice as far apart, at the same coverage (21 holes, in PBEsol); by 0.03 eV on average and 0.10 at most with a thicker slab (9 holes, in PBEsol); by 0.01 eV on average and 0.08 at most with a finer k-mesh (15 holes, in PBEsol); by 0.03 eV on average and 0.13 at most with a cutoff of 600 eV and exact projectors (9 holes, in r²SCAN). Between our thin slabs of one compound, the distance of the substrate's own lines from each other varies by up to about 0.4 eV (0.7 in SrTiO₃). No shift of a surface species from a free molecule was checked against measurements, and such a one also has the error of the face's vacuum level. The lines are for this coverage, and include the field of the species in the other cells. In three PBEsol tests outside metals, a quarter of the coverage moved a line by 0.14 to 0.37 eV, or 14 to 27% of the species' change to the vacuum level. A line also depends on its structure: bonds 0.02 Å shorter moved one molecule's Hf 4f by 0.22 eV.", "substrate": {"about": "Its own lines are of a hole on one atom near the clean slab's middle, which is only 5 Å under its outermost atoms, moved by their initial-state shifts to the mean of that element's atoms there.", "binding_energy_eV": {"Ti 2p3/2": {"r²SCAN": 463.5, "HSE06": 463.84, "PBEsol": 463.03}, "O 1s": {"r²SCAN": 535.65, "HSE06": 535.76, "PBEsol": 535.69}}, "standard_deviation_of_those_atoms'_levels_in_r²SCAN_eV": {"Ti": 0.06, "O": 0.12}, "electronic_permittivity_in_the_slab's_middle_in_r²SCAN": 5.7, "change_of_the_vacuum_level_from_the_clean_face's_in_r²SCAN_eV": -0.61}, "lines": [{"line": "O 1s", "atom": "O1", "which_is": "O in iPrOH, bonded to H and C, and to Ti of the surface", "atoms_like_it_with_itself": 1, "bond_lengths_ang": {"H": [0.96], "C": [1.47], "surface Ti": [2.16]}, "height_over_the_clean_face's_outermost_heavy_atom_ang": 0.5, "binding_energy_eV": {"r²SCAN": 538.81, "HSE06": 538.88, "PBEsol": 538.79}, "shifts": [{"from": "the substrate's own line", "eV": {"r²SCAN": 3.16, "HSE06": 3.12, "PBEsol": 3.1}, "initial-state_part_in_r²SCAN_eV": 1.3, "final-state_part_in_r²SCAN_eV": 1.86}, {"from": "free iPrOH's O bonded to H and C", "eV": {"r²SCAN": 0.32, "HSE06": 0.38, "PBEsol": 0.23}, "initial-state_part_in_r²SCAN_eV": 2.25, "final-state_part_in_r²SCAN_eV": -1.93}], "in_r²SCAN": {"bader_charge_without_and_with_the_hole_e": [-1.19, -0.76], "species'_gain_of_bader_electrons_with_the_hole": 0.16, "correction_for_the_hole's_images_already_included_eV": 2.71}}, {"line": "C 1s", "atom": "C2", "which_is": "C in iPrOH, bonded to H, O and 2 C", "atoms_like_it_with_itself": 1, "bond_lengths_ang": {"H": [1.09], "O": [1.47], "C": [1.51, 1.51]}, "height_over_the_clean_face's_outermost_heavy_atom_ang": 1.3, "binding_energy_eV": {"r²SCAN": 292.11, "HSE06": 292.23, "PBEsol": 292.07}, "shifts": [{"from": "free iPrOH's C bonded to H, O and 2 C", "eV": {"r²SCAN": -0.14, "HSE06": -0.08, "PBEsol": -0.24}, "initial-state_part_in_r²SCAN_eV": 1.2, "final-state_part_in_r²SCAN_eV": -1.34}], "in_r²SCAN": {"bader_charge_without_and_with_the_hole_e": [0.52, -0.62], "species'_gain_of_bader_electrons_with_the_hole": 0.12, "correction_for_the_hole's_images_already_included_eV": 2.83}}, {"line": "C 1s", "atom": "C3", "which_is": "C in iPrOH, bonded to 3 H and C", "atoms_like_it_with_itself": 1, "bond_lengths_ang": {"H": [1.09, 1.09, 1.09], "C": [1.51]}, "height_over_the_clean_face's_outermost_heavy_atom_ang": 2.2, "binding_energy_eV": {"r²SCAN": 290.29, "HSE06": 290.34, "PBEsol": 290.25}, "shifts": [{"from": "free iPrOH's C bonded to 3 H and C", "eV": {"r²SCAN": -0.26, "HSE06": -0.23, "PBEsol": -0.33}, "initial-state_part_in_r²SCAN_eV": 0.85, "final-state_part_in_r²SCAN_eV": -1.11}], "in_r²SCAN": {"bader_charge_without_and_with_the_hole_e": [0.0, -1.11], "species'_gain_of_bader_electrons_with_the_hole": 0.09, "correction_for_the_hole's_images_already_included_eV": 2.98}}, {"line": "C 1s", "atom": "C4", "which_is": "C in iPrOH, bonded to 3 H and C", "atoms_like_it_with_itself": 1, "bond_lengths_ang": {"H": [1.09, 1.09, 1.09], "C": [1.51]}, "height_over_the_clean_face's_outermost_heavy_atom_ang": 2.1, "binding_energy_eV": {"r²SCAN": 290.68, "HSE06": 290.73, "PBEsol": 290.63}, "shifts": [{"from": "free iPrOH's C bonded to 3 H and C (the one at 290.73 eV in r²SCAN, 1.52 Å from its heavy neighbour)", "eV": {"r²SCAN": -0.06, "HSE06": -0.01, "PBEsol": -0.14}, "initial-state_part_in_r²SCAN_eV": 1.06, "final-state_part_in_r²SCAN_eV": -1.12}], "in_r²SCAN": {"bader_charge_without_and_with_the_hole_e": [0.0, -1.11], "species'_gain_of_bader_electrons_with_the_hole": 0.09, "correction_for_the_hole's_images_already_included_eV": 2.98}}, {"line": "Ti 2p3/2", "atom": "Ti5", "which_is": "surface Ti bonded to 5 O, and to O of the species", "atoms_like_it_with_itself": 1, "bond_lengths_ang": {"O": [1.82, 1.89, 1.91, 1.95, 1.99], "species O": [2.16]}, "height_over_the_clean_face's_outermost_heavy_atom_ang": -1.6, "binding_energy_eV": {"r²SCAN": 463.51, "HSE06": 463.81, "PBEsol": 463.06}, "shifts": [{"from": "the substrate's own line", "eV": {"r²SCAN": 0.01, "HSE06": -0.03, "PBEsol": 0.02}, "initial-state_part_in_r²SCAN_eV": -0.16, "final-state_part_in_r²SCAN_eV": 0.17}], "in_r²SCAN": {"bader_charge_without_and_with_the_hole_e": [2.34, 2.13], "correction_for_the_hole's_images_already_included_eV": 2.36}}], "agreement_of_the_functionals": {"shifts_whose_sign_they_agree_on": 3, "shifts_whose_sign_they_disagree_on": 0, "other_shifts_within_0.1_eV_of_zero_in_one_or_more": 3, "their_mean_span": "0.11 eV, or 17% of the shifts' mean size"}, "clean_face's_top_atoms'_binding_energies_in_r²SCAN_eV": ["O bonded to H and Ti, 0.1 Å deep: 536.17", "O bonded to H and Ti, 0.1 Å deep: 536.97", "Ti bonded to 5 O, 1.7 Å deep: 463.21", "O bonded to 2 Ti, 0.9 Å deep: 535.73", "O bonded to 3 Ti, 1.9 Å deep: 535.79", "O bonded to 3 Ti, 3.5 Å deep: 535.63"], "structure": {"about": "In Å, with z along the outward normal. The atoms with lines are numbered, and the rest of the species and the slab's nearest atoms follow.", "cell_ang": [[11.325, 0.0, 0.0], [0.0, 11.325, 0.0], [0.0, 0.0, 24.0]], "atoms": ["O1 0.00 0.00 0.00", "C2 0.73 -0.98 0.82", "C3 -0.27 -1.70 1.69", "C4 1.81 -0.27 1.59", "Ti5 -0.56 -0.13 -2.08", "H -0.73 -1.02 2.40", "H -1.05 -2.16 1.08", "H 0.23 -2.50 2.24", "H 1.17 -1.67 0.10", "H 2.48 0.28 0.92", "H 1.38 0.43 2.31", "H 2.41 -0.99 2.14", "H 0.29 0.90 0.21", "O -0.72 -1.86 -1.55", "O -0.66 1.70 -1.65", "O 1.29 -0.14 -2.54", "O -2.46 -0.08 -2.55", "O -0.58 -0.12 -4.07", "O 3.24 -1.74 -1.44", "O 3.10 1.56 -1.41", "Ti 1.27 -0.10 -4.50", "O -0.23 -4.52 -0.62", "H 1.83 -4.57 -0.47", "Ti -2.43 -0.10 -4.50", "O 1.31 -3.50 -2.58", "Ti 3.20 -0.08 -2.21", "Ti -0.59 -3.54 -2.08", "O 2.79 -4.53 -0.66", "Ti 3.19 -3.42 -2.08", "Ti -0.60 3.37 -2.09"]}, "run_times": ["the ground state of a slab in VASP, in PBEsol and then r²SCAN, with its answer to a field (138 atoms): 1,435 s on 16 vCPUs (Intel Xeon).", "the ground state of a slab in VASP, in PBEsol and then r²SCAN and then HSE06 (138 atoms): 3,452 s on 16 vCPUs (AMD EPYC).", "a core hole of a slab in VASP, in PBEsol and then r²SCAN, 5 runs (138 atoms): 740 to 1,041 s each on 16 vCPUs (AMD EPYC).", "a core hole of a slab in VASP, in PBEsol and then r²SCAN and then HSE06, 5 runs (138 atoms): 1,944 to 2,775 s each on 16 vCPUs (AMD EPYC, Intel Xeon)."]}